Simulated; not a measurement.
{"formula": "MgSb2O6", "space_group": "P4_2/mnm", "property": "orbital make-up of the electronic states", "method": {"name": "r²SCAN, with Löwdin's projections of the states", "program": "our DFT code", "known_error": "In our tests on 61 crystals, our DFT code and VASP agreed within 0.05 eV on a centre and 1 point on a share nine times in ten, but another choice of orbitals often changes a share by 10 to 60% of itself, and typically moves a centre by 0.1 eV, or by 0.3 for an early metal's d and 0.7 for a metal's p."}, "notes": ["Our DFT code projects the states on free atoms' orbitals, made orthogonal by Löwdin's method, and our own script averages over energy, so counts and shares are approximate.", "A shell's centre is the mean energy of the middle 80% of its filled states, over all its element's atoms, and its marks are the means around their 10% and 90% points. Its count includes its share of the bonds, so a formally empty shell has one too.", "What a shell has below the lowest energy that is counted, as in the 2s bands of N, O and F, is left out, so its count can be short.", "Energies are from the valence-band top, and states are counted down to −12 eV, or −17 for Sb 5s. A shell may have gaps between its marks, so its centre is a mean and needn't be a level. Weight in a distant band can pull a mark far out, and the centre too.", "The shares of the highest filled and the lowest empty state are means over any states that are degenerate with them. Those within 0.3 eV can differ, since a flatter band nearby can outweigh that state.", "The rest of the states lies in shells that aren't named, such as most elements' outer s, or in no orbital, as between the atoms. Most metals' empty p shells aren't projected on, so their neighbours' counts and shares take in part of that weight.", "These states are calculated without spin–orbit coupling, which would split Sb 5p.", "The remaining notes are on the crystal's structure and ground state.", "The gap in r²SCAN is typically 20 to 30% too narrow, by our tests."], "values": {"filled_shells": {"Sb 5s": {"electrons_per_atom": 0.7, "centre_eV": -8.48, "lower_mark_eV": -9.8, "upper_mark_eV": -6.1}, "Sb 5p": {"electrons_per_atom": 1.1, "centre_eV": -4.97, "lower_mark_eV": -6.8, "upper_mark_eV": -3.0}, "O 2p": {"electrons_per_atom": 5.1, "centre_eV": -2.71, "lower_mark_eV": -6.3, "upper_mark_eV": -0.9}}, "shares_within_0.3_eV_of_the_valence_band_top_percent": {"O 2p": 99, "the rest": 1}, "shares_within_0.3_eV_of_the_conduction_band_bottom_percent": {"Sb 5s": 42, "O 2p": 24, "Sb 5p": 1, "the rest": 33}, "shares_of_the_highest_filled_state_percent": {"O 2p": 100}, "shares_of_the_lowest_empty_state_percent": {"Sb 5s": 43, "O 2p": 21, "the rest": 36}}, "structure": {"cell": {"a": 4.668, "c": 9.264}, "sites": [["Mg", "2a", 0, 0, 0], ["Sb", "4e", 0, 0, 0.3323], ["O", "4f", 0.3101, 0.3101, 0], ["O", "8j", 0.3016, 0.3016, 0.328]], "relaxed_in": "r²SCAN", "starting_structure": "a measured one from the Crystallography Open Database"}, "ground_state": {"method": "r²SCAN", "program": "our DFT code", "energy_above_hull_meV_per_atom": 0, "magnetic_order": "none"}, "run_times": {"this_property": ["Our DFT code, r²SCAN single point with density of states (18 atoms, 108 k-points, 864-point k-mesh for the density of states): 16 s on 16 vCPUs (AMD EPYC)."]}}